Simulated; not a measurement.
{"material": "amorphous SiO₂/largely crystalline HfO₂ with an oxide layer of 75% W and 25% Lu", "family": "dipole layers between amorphous silica and largely crystalline hafnia", "design": {"dopant": "Lu", "codopant": "W", "share": 75}, "added_cations_1e14_per_cm2": {"Lu": 1.81, "W": 5.44}, "method": "Learned potentials made this structure. NEP89 quenched the two films, and PET-MAD relaxed them, and then, with every mass set to 25 u, melted the middle of the stack at 5000 K, held it at 3200 K for 4.5 ps, cooled it to 1400 K in 9 ps and then to 100 K, and relaxed it. r²SCAN at 500 eV (PAW, Γ point, dipole correction) then relaxed it for up to 12 steps, towards 0.12 eV/Å. Atoms tagged 0 stayed where the potentials put them, and those tagged 2 moved as one body. The undoped stacks' and crystalline oxides' values were calculated beforehand in the DFT code, with the same PAW files. A threshold shift is the vacuum step of a blank, which is the same stack with a layer of HfO₂, less this stack's.", "check_against_measurements": "This method missed its check: for six elements, differences between mean shifts were 0.32 V off, where 0.25 was allowed and predicting no change gives 0.44. That supports a large change's direction, and not its size. The other quantities are unchecked. No measured shift was compared for Lu. No measured shift was compared for W.", "limits": "There is no silicon channel, gate metal or fixed charge, and the layer was put at the interface by hand. The potentials have no explicit long-range electrostatics. PET-MAD's energies favour large dipoles more than r²SCAN's do, so it probably exaggerates differences between layers. The slab's free faces can set its gap. The melt's height is fixed by an assumed volume for each oxide, which the added thickness mostly repeats.", "note": "This is one small glass. Its step scatters from glass to glass by 0.6 to 1.2 V, depending on the layer, so only the mean of many is a prediction. A state's shares are as the DFT code divides it among the atoms, and another division would give other shares.", "zero_of_the_shifts": "The blank only adds HfO₂ to HfO₂, which should shift nothing, yet its vacuum step lies 0.26 ± 0.05 V from that of the stack with no layer, for an unknown cause. So the zero of these shifts is unsure by about that much, and those from the blank were mostly more negative than the measured ones. This layer's mean shift is negative from the blank and positive from the stack with no layer, so the calculation doesn't show which way it moves a threshold.", "threshold_shift_of_all_cells_V": {"mean": -0.038, "standard_error": 0.074, "cells": 126, "mean_from_the_stack_with_no_layer": 0.243}, "r2SCAN": {"vacuum_step_hafnia_less_silica_eV": -1.273, "slab_gap_eV": 2.884, "highest_filled_state_shares": {"Si": 0.0, "O": 0.95, "Hf": 0.05, "W": 0.01, "Lu": 0.0}, "lowest_empty_state_shares": {"Si": 0.0, "O": 0.38, "Hf": 0.08, "W": 0.54, "Lu": 0.0}, "threshold_shift_V": 0.422, "largest_force_left_eV_per_angstrom": 0.076, "dopants": {"Lu": {"effective_coordination_number": 4.61, "oxygen_bond_angstrom": 2.175, "share_of_its_oxygens_on_Si": 0.4, "share_of_its_oxygens_on_Hf": 0.3}, "W": {"effective_coordination_number": 4.51, "oxygen_bond_angstrom": 1.829, "share_of_its_oxygens_on_Si": 0.04, "share_of_its_oxygens_on_Hf": 0.7}}, "Si_O_Si_bridges": 45, "oxygens_on_one_Si": 6, "O_O_bonds": 0}, "structure_from_the_learned_potentials": {"cell_angstrom": [10.5, 10.5, 30.0], "elements": "Si O Si O O O O O O Si O O O O Si Si O Si O Si O O O O Si O Si Si O O Si O O Si Si Si O O O Si O Si O O O Si Si Si Si O O O O O O O O O O O Si Si O O Si O O Si O O O O O O O Hf Hf O O Hf O O O Hf O O Hf O Hf O O Hf O Hf O O Hf Hf O O Hf O O Hf O O O O Hf Hf Hf O O O O O Hf O Hf O O O O O O O O Hf Hf O O O Hf Hf Hf O O O O O O Hf Hf O W O O O Lu W O W O O O W W O O O O Lu O W O O O O O O O O O", "tags": "00010100001101010001111001111001111101100101001000011001000111011110001111212111112121212121211111221211212122221112212222211211122122121222122211111111111111111111111111111", "positions_angstrom": [[9.522, 5.212, 6.248], [1.116, 10.161, 7.458], [8.882, 2.516, 6.241], [2.06, 8.867, 10.579], [2.77, 6.05, 5.416], [6.069, 7.842, 11.653], [8.828, 3.955, 5.464], [6.67, 3.954, 8.814], [2.35, 8.626, 5.533], [1.227, 9.735, 5.869], [1.22, 7.623, 12.664], [9.469, 5.574, 12.733], [7.623, 1.512, 5.974], [4.432, 8.536, 9.618], [9.323, 7.994, 6.188], [3.291, 4.447, 9.002], [2.025, 3.406, 5.153], [4.542, 7.228, 8.699], [2.175, 1.933, 7.204], [3.427, 9.633, 10.25], [8.668, 1.364, 10.306], [0.694, 1.861, 9.305], [7.94, 9.99, 17.887], [5.944, 7.46, 7.88], [6.15, 8.318, 6.5], [4.274, 9.957, 11.626], [7.52, 8.308, 11.119], [9.747, 7.877, 9.308], [2.928, 0.364, 9.3], [8.635, 5.38, 7.616], [1.447, 2.0, 5.746], [7.27, 9.709, 10.338], [6.267, 2.216, 10.75], [7.621, 9.924, 13.444], [9.665, 3.995, 12.58], [0.442, 3.369, 9.978], [1.71, 0.561, 5.026], [4.232, 3.169, 9.38], [6.01, 9.511, 13.67], [3.375, 7.465, 5.984], [9.518, 6.581, 5.405], [7.685, 1.925, 11.496], [7.717, 8.217, 6.08], [4.252, 5.761, 9.316], [3.365, 7.484, 7.609], [2.111, 4.739, 6.129], [1.572, 7.428, 11.091], [8.258, 4.146, 8.591], [6.875, 0.624, 7.14], [3.033, 4.495, 7.425], [9.944, 7.774, 7.694], [7.577, 0.807, 12.637], [0.312, 3.346, 11.599], [5.924, 9.937, 6.592], [8.842, 2.826, 7.839], [9.794, 9.479, 9.679], [4.935, 7.755, 5.529], [0.576, 4.932, 6.628], [10.242, 9.147, 5.499], [0.4, 7.033, 10.05], [8.496, 10.444, 9.55], [5.757, 2.672, 9.274], [5.98, 1.523, 8.132], [8.356, 7.371, 10.084], [5.033, 8.807, 12.529], [9.482, 4.152, 9.707], [8.35, 8.703, 12.535], [1.67, 0.915, 8.356], [10.326, 1.927, 5.869], [8.086, 10.448, 7.985], [1.803, 4.222, 9.635], [2.666, 6.248, 11.295], [6.812, 1.188, 19.46], [4.629, 3.662, 21.088], [1.398, 4.563, 24.97], [1.502, 10.285, 19.399], [8.403, 6.008, 23.44], [2.901, 4.151, 15.939], [3.635, 0.472, 15.976], [10.214, 7.064, 20.748], [10.07, 0.545, 19.381], [1.49, 0.866, 21.22], [6.646, 2.172, 22.964], [10.028, 2.269, 20.85], [1.391, 2.119, 24.907], [4.854, 1.116, 21.325], [3.147, 3.415, 24.546], [1.387, 6.136, 21.398], [6.648, 3.422, 24.55], [2.327, 8.817, 18.07], [4.901, 9.813, 24.966], [3.028, 2.429, 20.709], [10.145, 7.415, 22.949], [2.927, 7.393, 20.896], [8.486, 0.754, 21.297], [1.226, 8.53, 20.454], [2.906, 6.243, 13.254], [5.114, 10.48, 19.693], [6.651, 10.142, 23.153], [8.404, 9.82, 24.964], [6.687, 7.289, 20.738], [3.151, 4.886, 23.154], [4.564, 5.274, 14.263], [6.64, 2.769, 20.837], [10.147, 10.141, 23.143], [0.026, 5.751, 19.197], [3.146, 2.165, 22.958], [10.313, 3.555, 14.061], [4.901, 0.756, 23.444], [10.151, 8.669, 24.532], [1.399, 0.753, 23.432], [10.14, 2.169, 22.952], [3.249, 0.928, 19.217], [3.999, 7.864, 13.276], [8.448, 3.374, 21.301], [8.399, 2.127, 24.916], [4.901, 6.004, 23.443], [3.171, 6.408, 19.211], [3.152, 8.667, 24.536], [6.661, 7.42, 22.958], [3.154, 7.413, 22.954], [3.153, 10.138, 23.146], [4.895, 4.565, 24.974], [9.018, 7.218, 15.711], [4.035, 8.834, 20.096], [1.4, 7.372, 24.902], [6.711, 9.281, 20.374], [4.244, 7.755, 17.998], [2.891, 2.228, 17.062], [8.41, 7.376, 24.915], [6.65, 4.892, 23.161], [1.195, 9.181, 15.166], [8.399, 0.76, 23.438], [1.4, 5.999, 23.436], [4.709, 4.924, 19.476], [4.894, 2.122, 24.92], [1.207, 3.284, 20.39], [4.906, 7.373, 24.913], [8.4, 4.57, 24.971], [10.15, 4.886, 23.15], [4.904, 6.336, 21.312], [6.656, 8.67, 24.542], [10.146, 3.416, 24.542], [1.402, 9.813, 24.957], [2.43, 9.623, 16.306], [1.789, 2.105, 15.18], [8.169, 10.009, 14.914], [2.594, 3.971, 13.135], [6.525, 9.7, 16.214], [10.261, 4.261, 18.205], [5.164, 9.613, 17.862], [1.603, 3.762, 14.555], [9.282, 3.018, 18.958], [8.372, 6.333, 21.279], [9.092, 8.681, 20.093], [7.826, 6.431, 16.742], [4.928, 4.585, 15.881], [1.105, 3.373, 17.465], [6.761, 4.983, 16.003], [1.541, 0.547, 17.41], [6.505, 4.165, 19.414], [10.174, 7.105, 13.921], [8.264, 3.243, 12.219], [8.327, 10.257, 19.614], [9.259, 4.845, 16.857], [3.561, 3.358, 18.744], [5.772, 6.847, 19.046], [1.348, 5.78, 14.56], [3.636, 8.218, 16.08], [4.94, 2.831, 16.269], [4.544, 5.652, 17.262], [8.222, 6.769, 18.386], [6.46, 7.618, 16.448]]}, "structure_after_r2SCAN": {"cell_angstrom": [10.5, 10.5, 30.0], "elements": "Si O Si O O O O O O Si O O O O Si Si O Si O Si O O O O Si O Si Si O O Si O O Si Si Si O O O Si O Si O O O Si Si Si Si O O O O O O O O O O O Si Si O O Si O O Si O O O O O O O Hf Hf O O Hf O O O Hf O O Hf O Hf O O Hf O Hf O O Hf Hf O O Hf O O Hf O O O O Hf Hf Hf O O O O O Hf O Hf O O O O O O O O Hf Hf O O O Hf Hf Hf O O O O O O Hf Hf O W O O O Lu W O W O O O W W O O O O Lu O W O O O O O O O O O", "tags": "00010100001101010001111001111001111101100101001000011001000111011110001111212111112121212121211111221211212122221112212222211211122122121222122211111111111111111111111111111", "positions_angstrom": [[9.522, 5.212, 6.248], [1.116, 10.161, 7.458], [8.882, 2.516, 6.241], [2.021, 8.725, 10.492], [2.77, 6.05, 5.416], [5.967, 7.774, 11.622], [8.828, 3.955, 5.464], [6.67, 3.954, 8.814], [2.35, 8.626, 5.533], [1.227, 9.735, 5.869], [1.097, 7.568, 12.629], [9.361, 5.559, 12.573], [7.623, 1.512, 5.974], [4.434, 8.558, 9.584], [9.323, 7.994, 6.188], [3.268, 4.443, 9.008], [2.025, 3.406, 5.153], [4.542, 7.228, 8.699], [2.175, 1.933, 7.204], [3.356, 9.569, 10.238], [8.615, 1.285, 10.364], [0.664, 1.842, 9.29], [7.406, 9.441, 17.896], [5.944, 7.46, 7.88], [6.15, 8.318, 6.5], [4.12, 9.843, 11.664], [7.423, 8.264, 11.117], [9.684, 7.83, 9.31], [2.881, 0.338, 9.33], [8.635, 5.38, 7.616], [1.447, 2.0, 5.746], [7.2, 9.662, 10.324], [6.191, 2.125, 10.733], [7.434, 9.841, 13.514], [9.507, 3.977, 12.493], [0.412, 3.339, 9.98], [1.71, 0.561, 5.026], [4.223, 3.173, 9.362], [5.819, 9.411, 13.658], [3.375, 7.465, 5.984], [9.518, 6.581, 5.405], [7.584, 1.828, 11.52], [7.717, 8.217, 6.08], [4.216, 5.773, 9.335], [3.365, 7.484, 7.609], [2.111, 4.739, 6.129], [1.483, 7.329, 11.075], [8.258, 4.146, 8.591], [6.875, 0.624, 7.14], [3.033, 4.495, 7.425], [9.944, 7.774, 7.694], [7.462, 0.74, 12.71], [0.199, 3.273, 11.591], [5.924, 9.937, 6.592], [8.842, 2.826, 7.839], [9.742, 9.424, 9.71], [4.935, 7.755, 5.529], [0.576, 4.932, 6.628], [10.242, 9.147, 5.499], [0.314, 6.944, 10.029], [8.449, 10.391, 9.564], [5.745, 2.669, 9.268], [5.98, 1.523, 8.132], [8.279, 7.341, 10.079], [4.886, 8.667, 12.516], [9.472, 4.152, 9.702], [8.197, 8.656, 12.571], [1.67, 0.915, 8.356], [10.326, 1.927, 5.869], [8.086, 10.448, 7.985], [1.781, 4.182, 9.638], [2.548, 6.13, 11.319], [6.219, 0.651, 19.439], [4.034, 3.108, 21.107], [0.767, 3.979, 24.975], [0.898, 9.769, 19.387], [7.772, 5.424, 23.445], [2.399, 3.942, 16.019], [3.082, 0.01, 15.936], [9.605, 6.527, 20.75], [9.466, 0.029, 19.375], [0.867, 0.292, 21.226], [6.015, 1.588, 22.969], [9.438, 1.751, 20.858], [0.76, 1.535, 24.912], [4.265, 0.538, 21.33], [2.516, 2.831, 24.551], [0.774, 5.608, 21.402], [6.017, 2.838, 24.556], [1.767, 8.356, 18.049], [4.27, 9.229, 24.972], [2.449, 1.86, 20.745], [9.514, 6.831, 22.954], [2.317, 6.847, 20.89], [7.869, 0.23, 21.298], [0.629, 7.99, 20.414], [2.698, 6.12, 13.286], [4.512, 9.941, 19.658], [6.02, 9.558, 23.158], [7.773, 9.236, 24.969], [6.058, 6.791, 20.784], [2.52, 4.302, 23.16], [4.214, 5.054, 14.351], [6.046, 2.204, 20.851], [9.517, 9.557, 23.148], [-0.565, 5.216, 19.196], [2.515, 1.581, 22.964], [9.998, 3.518, 14.024], [4.27, 0.172, 23.449], [9.52, 8.084, 24.538], [0.768, 0.169, 23.437], [9.509, 1.585, 22.958], [2.658, 0.36, 19.276], [3.897, 7.692, 13.279], [7.844, 2.834, 21.306], [7.768, 1.543, 24.921], [4.27, 5.42, 23.448], [2.593, 5.876, 19.2], [2.522, 8.083, 24.542], [6.03, 6.836, 22.963], [2.524, 6.829, 22.959], [2.522, 9.554, 23.151], [4.264, 3.981, 24.98], [8.711, 6.68, 15.571], [3.468, 8.271, 20.074], [0.77, 6.788, 24.907], [6.116, 8.774, 20.39], [3.663, 7.246, 18.023], [2.352, 1.832, 16.964], [7.78, 6.792, 24.92], [6.019, 4.308, 23.166], [0.637, 8.752, 15.144], [7.768, 0.176, 23.443], [0.769, 5.415, 23.441], [4.142, 4.379, 19.498], [4.263, 1.538, 24.925], [0.647, 2.744, 20.495], [4.275, 6.788, 24.918], [7.769, 3.986, 24.976], [9.519, 4.302, 23.155], [4.284, 5.777, 21.31], [6.025, 8.086, 24.548], [9.516, 2.832, 24.547], [0.771, 9.229, 24.962], [1.896, 9.178, 16.298], [1.42, 1.9, 15.057], [7.858, 9.802, 15.029], [2.337, 3.832, 13.145], [6.092, 9.248, 16.167], [9.715, 3.75, 18.169], [4.658, 9.065, 17.816], [1.289, 3.617, 14.52], [8.752, 2.513, 18.951], [7.747, 5.816, 21.26], [8.496, 8.159, 20.12], [7.438, 5.96, 16.561], [4.497, 4.195, 15.893], [0.609, 2.899, 17.474], [6.328, 4.451, 16.004], [1.015, 0.094, 17.366], [5.916, 3.603, 19.428], [9.987, 7.087, 13.892], [8.117, 3.2, 12.161], [7.733, 9.724, 19.628], [8.769, 4.31, 16.782], [3.019, 2.807, 18.726], [5.238, 6.378, 19.056], [1.105, 5.662, 14.509], [3.045, 7.722, 16.075], [4.342, 2.416, 16.148], [4.116, 5.198, 17.309], [7.754, 6.348, 18.198], [6.11, 7.156, 16.166]]}, "run_times": ["melt and quench of 2 cells with the learned potential PET-MAD, 64 runs (173 atoms): 2,756 to 6,761 s each on 4 vCPUs (AMD EPYC, Intel Xeon).", "r²SCAN relaxation, 127 runs (173 atoms): 136 to 1,190 s each on 16 vCPUs (AMD EPYC, Intel Xeon).", "HSE06 single point, 4 runs (173 atoms): 491 to 932 s each on 16 vCPUs (AMD EPYC, Intel Xeon)."]}